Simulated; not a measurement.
{"formula": "La4IrZn", "space_group": "F-43m", "property": "plasma frequency and Fermi velocity", "method": {"name": "r²SCAN", "program": "The DFT code and BoltzTraP2 26.3.1", "known_error": "In our tests on 28 metals, its plasma frequencies missed the measured ones by 13% in the median and were mostly too high, most of all in the magnets Fe and FeSn, at 1.7 and 2.6 times the measured."}, "notes": ["BoltzTraP2 interpolated the bands from 84 irreducible k-points. The sums over the Fermi surface are at 300 K, without spin–orbit coupling. The plasma frequency is Drude's, unscreened. All electrons are taken to have one mean free path λ, which isn't calculated. Correlations that make electrons heavier are left out."], "values": {"plasma_frequency_eV": 1.51, "rms_fermi_velocity_1e5_m_per_s": 1.88, "resistivity_times_mean_free_path_1e-16_ohm_m2": 43.4}, "structure": {"cell": {"a": 14.117}, "sites": [["La", "16e", 0.0995, 0.0995, 0.0995], ["La", "24f", 0.3102, 0, 0], ["La", "24g", 0.5564, 0.25, 0.25], ["Ir", "16e", 0.8909, 0.8909, 0.8909], ["Zn", "16e", 0.3248, 0.3248, 0.3248]], "relaxed_in": "r²SCAN", "starting_structure": "a calculated one from the Alexandria database"}, "ground_state": {"method": "r²SCAN", "program": "dft", "energy_above_hull_meV_per_atom": 11, "magnetic_order": "none"}, "notes_on_the_results": {"notes": ["On their own k-mesh, these sums have 0.72 states per eV and atom at the Fermi level."]}, "run_times": {"this_property": ["r²SCAN single point with band energies, 7 runs (24 atoms, 4×4×4 k-mesh): from 31 s (bands at 20 k-points) to 14 min (bands at 320 k-points) on 16 vCPUs, summing to 28 min.", "BoltzTraP2, band interpolation and Boltzmann transport, 4 runs (24 atoms, 13 bands): from 4 s (84 irreducible k-points) to 6 s (20 irreducible k-points) on 4 vCPUs (AMD EPYC), summing to 20 s.", "Together these used 7.5 vCPU-hours."]}}